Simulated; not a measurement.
{"material": "amorphous SiO₂/largely crystalline HfO₂ with an oxide layer of 50% Mg and 50% Sc", "family": "dipole layers between amorphous silica and largely crystalline hafnia", "design": {"dopant": "Sc", "codopant": "Mg", "share": 50}, "added_cations_1e14_per_cm2": {"Mg": 3.63, "Sc": 3.63}, "method": "Learned potentials made this structure. NEP89 quenched the two films, and PET-MAD relaxed them, and then, with every mass set to 25 u, melted the middle of the stack at 5000 K, held it at 3200 K for 4.5 ps, cooled it to 1400 K in 9 ps and then to 100 K, and relaxed it. r²SCAN at 500 eV (PAW, Γ point, dipole correction) then relaxed it for up to 12 steps, towards 0.12 eV/Å. Atoms tagged 0 stayed where the potentials put them, and those tagged 2 moved as one body. The undoped stacks' and crystalline oxides' values were calculated beforehand in the DFT code, with the same PAW files. A threshold shift is the vacuum step of a blank, which is the same stack with a layer of HfO₂, less this stack's.", "check_against_measurements": "This method missed its check: for six elements, differences between mean shifts were 0.32 V off, where 0.25 was allowed and predicting no change gives 0.44. That supports a large change's direction, and not its size. The other quantities are unchecked. Measured with Sc alone, in other stacks: −0.05 V for a whole film of its oxide, with fixed charge taken out (Adachi et al., ECS Transactions 11(4), 157, 2007).", "limits": "There is no silicon channel, gate metal or fixed charge, and the layer was put at the interface by hand. The potentials have no explicit long-range electrostatics. PET-MAD's energies favour large dipoles more than r²SCAN's do, so it probably exaggerates differences between layers. The slab's free faces can set its gap. The melt's height is fixed by an assumed volume for each oxide, which the added thickness mostly repeats.", "note": "This is one small glass. Its step scatters from glass to glass by 0.6 to 1.2 V, depending on the layer, so only the mean of many is a prediction. A state's shares are as the DFT code divides it among the atoms, and another division would give other shares.", "zero_of_the_shifts": "The blank only adds HfO₂ to HfO₂, which should shift nothing, yet its vacuum step lies 0.26 ± 0.05 V from that of the stack with no layer, for an unknown cause. So the zero of these shifts is unsure by about that much, and those from the blank were mostly more negative than the measured ones.", "threshold_shift_of_all_cells_V": {"mean": -0.277, "standard_error": 0.072, "cells": 128, "mean_from_the_stack_with_no_layer": -0.012}, "r2SCAN": {"vacuum_step_hafnia_less_silica_eV": -1.032, "slab_gap_eV": 4.284, "highest_filled_state_shares": {"Si": 0.04, "O": 0.95, "Hf": 0.0, "Mg": 0.01, "Sc": 0.0}, "lowest_empty_state_shares": {"Si": 0.03, "O": 0.29, "Hf": 0.05, "Mg": 0.02, "Sc": 0.62}, "threshold_shift_V": -0.216, "largest_force_left_eV_per_angstrom": 0.175, "dopants": {"Mg": {"effective_coordination_number": 4.04, "oxygen_bond_angstrom": 1.99, "share_of_its_oxygens_on_Si": 0.59, "share_of_its_oxygens_on_Hf": 0.41}, "Sc": {"effective_coordination_number": 4.81, "oxygen_bond_angstrom": 2.08, "share_of_its_oxygens_on_Si": 0.58, "share_of_its_oxygens_on_Hf": 0.53}}, "Si_O_Si_bridges": 40, "oxygens_on_one_Si": 16, "O_O_bonds": 0}, "structure_from_the_learned_potentials": {"cell_angstrom": [10.5, 10.5, 28.0], "elements": "Si O O O O O O Si O Si O O Si O Si Si O O O O O O O Si O Si Si Si O Si O O Si O Si O O O Si Si O O O O O O Si Si O O O O O O Si Si O O O O O Si Si O O O O Si O Si O Si Hf O O Hf O O Hf Hf Hf O O Hf O O Hf O O O O O O Hf Hf O O Hf O O O O O O O O Hf O O Hf O O Hf Hf O O Hf O O O O O O Hf O Hf O O O Hf O O O Hf Hf Hf Hf O O O O O Hf Hf Mg Sc Sc O O O O O Mg Mg Sc Mg O O Sc O O O", "tags": "111010101010111010011001010101100011111010010110000111001101001101000001211112221112221121212212111211121112221221221211222121111212212121212222111111111111111111", "positions_angstrom": [[6.634, 3.63, 11.411], [2.774, 1.815, 11.731], [4.652, 5.274, 16.885], [4.388, 4.452, 5.938], [3.898, 5.403, 13.362], [7.135, 4.186, 5.871], [0.141, 2.644, 12.046], [8.097, 5.47, 6.247], [7.625, 10.334, 11.76], [2.338, 1.19, 5.683], [6.466, 1.245, 9.666], [5.652, 2.505, 7.316], [5.608, 7.787, 9.502], [6.804, 6.684, 9.789], [9.22, 7.491, 13.855], [0.326, 8.301, 8.308], [1.158, 10.107, 13.711], [5.387, 7.601, 7.916], [7.51, 8.94, 6.849], [10.022, 8.179, 12.507], [2.16, 5.693, 17.261], [2.685, 3.723, 7.651], [7.8, 0.941, 7.44], [2.485, 5.467, 12.616], [9.202, 10.196, 5.294], [4.169, 1.929, 10.806], [0.176, 9.542, 5.625], [8.132, 7.449, 18.051], [9.549, 5.746, 5.546], [1.501, 2.784, 11.213], [10.254, 7.655, 15.062], [5.148, 8.707, 5.654], [6.307, 1.23, 8.087], [0.181, 9.492, 7.24], [2.557, 7.928, 10.562], [6.729, 4.656, 12.7], [9.623, 8.35, 9.333], [4.164, 7.771, 10.244], [7.273, 5.324, 8.978], [5.132, 10.328, 5.91], [7.42, 2.317, 11.825], [1.743, 5.409, 5.71], [5.978, 4.854, 8.152], [5.074, 3.255, 11.065], [0.517, 6.892, 7.517], [3.62, 1.882, 9.282], [7.885, 4.559, 13.876], [0.481, 6.482, 5.943], [0.49, 7.967, 5.158], [2.345, 2.781, 5.225], [3.814, 0.568, 5.365], [6.291, 9.172, 10.004], [1.773, 8.217, 9.178], [2.083, 4.239, 11.567], [2.765, 4.144, 6.08], [6.256, 7.944, 6.585], [7.497, 4.264, 10.176], [10.183, 10.495, 11.553], [8.501, 5.274, 7.822], [4.89, 0.577, 11.434], [6.557, 0.323, 5.248], [7.849, 10.387, 6.178], [6.35, 0.076, 10.829], [2.06, 9.165, 11.532], [1.267, 0.123, 5.053], [1.212, 2.555, 9.615], [5.297, 0.058, 7.536], [2.272, 2.344, 8.396], [1.971, 1.234, 7.266], [5.749, 4.013, 6.762], [7.004, 6.656, 5.967], [0.663, 9.472, 12.328], [9.935, 2.235, 22.512], [4.632, 0.466, 19.05], [4.598, 3.976, 19.12], [0.625, 5.715, 18.705], [4.712, 7.407, 18.683], [3.538, 3.984, 22.938], [2.095, 7.482, 21.417], [4.686, 5.732, 22.504], [3.652, 0.604, 13.802], [10.212, 9.846, 16.895], [5.218, 7.329, 15.472], [9.934, 5.734, 22.52], [5.935, 5.733, 20.92], [5.977, 0.482, 22.886], [0.437, 2.167, 18.816], [1.585, 7.45, 19.331], [8.786, 7.485, 22.947], [7.54, 5.998, 17.549], [8.789, 0.491, 22.946], [7.146, 2.454, 17.252], [8.787, 3.983, 22.942], [4.684, 9.23, 22.51], [0.599, 9.26, 18.764], [0.685, 9.228, 20.935], [10.116, 5.223, 16.874], [8.584, 4.032, 17.539], [9.825, 0.457, 19.097], [0.728, 3.986, 22.885], [9.688, 7.493, 18.47], [2.76, 0.318, 15.556], [1.868, 4.053, 19.269], [3.213, 9.231, 21.123], [9.828, 3.991, 19.096], [8.864, 3.273, 13.823], [3.694, 7.548, 16.804], [8.465, 2.236, 21.123], [0.729, 0.484, 22.885], [7.351, 7.484, 21.413], [7.132, 4.021, 19.225], [3.537, 7.482, 22.937], [9.936, 9.234, 22.522], [5.781, 5.656, 18.771], [8.464, 9.236, 21.136], [3.209, 5.733, 21.121], [5.829, 2.227, 18.796], [0.692, 2.233, 20.929], [8.989, 5.806, 13.562], [4.77, 9.432, 16.993], [0.683, 5.737, 20.933], [3.216, 2.231, 21.128], [5.978, 3.989, 22.885], [3.192, 3.917, 17.693], [3.538, 0.48, 22.941], [5.795, 9.279, 18.755], [1.861, 0.466, 19.225], [7.307, 0.364, 15.693], [2.346, 7.611, 15.38], [7.352, 0.486, 21.418], [7.139, 7.525, 19.372], [8.463, 5.736, 21.132], [5.977, 7.479, 22.881], [8.535, 0.504, 17.337], [7.348, 3.986, 21.413], [3.197, 0.526, 17.534], [4.684, 2.233, 22.517], [1.976, 2.273, 17.432], [5.938, 2.239, 20.934], [2.215, 9.133, 17.472], [0.728, 7.485, 22.895], [5.938, 9.229, 20.928], [2.1, 3.982, 21.412], [2.101, 0.482, 21.414], [8.874, 9.043, 10.891], [5.199, 5.484, 14.846], [6.375, 9.074, 15.173], [2.245, 6.678, 11.547], [7.042, 4.6, 15.237], [4.686, 2.117, 14.283], [7.78, 8.129, 14.063], [9.632, 2.241, 17.192], [0.962, 6.142, 15.559], [6.036, 1.935, 15.659], [8.964, 1.439, 12.472], [10.4, 4.263, 13.141], [7.511, 8.789, 17.332], [7.147, 0.442, 19.036], [1.182, 9.243, 15.546], [4.523, 2.23, 17.164], [5.002, 9.794, 13.982], [1.32, 5.336, 13.764]]}, "structure_after_r2SCAN": {"cell_angstrom": [10.5, 10.5, 28.0], "elements": "Si O O O O O O Si O Si O O Si O Si Si O O O O O O O Si O Si Si Si O Si O O Si O Si O O O Si Si O O O O O O Si Si O O O O O O Si Si O O O O O Si Si O O O O Si O Si O Si Hf O O Hf O O Hf Hf Hf O O Hf O O Hf O O O O O O Hf Hf O O Hf O O O O O O O O Hf O O Hf O O Hf Hf O O Hf O O O O O O Hf O Hf O O O Hf O O O Hf Hf Hf Hf O O O O O Hf Hf Mg Sc Sc O O O O O Mg Mg Sc Mg O O Sc O O O", "tags": "111010101010111010011001010101100011111010010110000111001101001101000001211112221112221121212212111211121112221221221211222121111212212121212222111111111111111111", "positions_angstrom": [[6.746, 3.558, 11.348], [2.85, 1.847, 11.631], [4.743, 5.366, 16.458], [4.388, 4.452, 5.938], [4.016, 5.476, 13.128], [7.135, 4.186, 5.871], [0.273, 2.566, 12.07], [8.097, 5.47, 6.247], [7.586, 10.271, 11.82], [2.338, 1.19, 5.683], [6.501, 1.22, 9.659], [5.652, 2.505, 7.316], [5.594, 7.805, 9.503], [6.747, 6.654, 9.81], [9.192, 7.424, 13.566], [0.326, 8.301, 8.308], [0.261, 10.342, 13.452], [5.387, 7.601, 7.916], [7.51, 8.94, 6.849], [9.867, 8.147, 12.187], [2.233, 5.935, 16.856], [2.685, 3.723, 7.651], [7.8, 0.941, 7.44], [2.565, 5.477, 12.464], [9.202, 10.196, 5.294], [4.232, 1.963, 10.695], [0.176, 9.542, 5.625], [8.118, 7.646, 17.632], [9.549, 5.746, 5.546], [1.551, 2.8, 11.16], [10.229, 7.741, 14.733], [5.148, 8.707, 5.654], [6.307, 1.23, 8.087], [0.181, 9.492, 7.24], [2.527, 8.04, 10.589], [6.807, 4.619, 12.615], [9.544, 8.214, 9.216], [4.147, 7.952, 10.243], [7.28, 5.319, 8.973], [5.132, 10.328, 5.91], [7.541, 2.264, 11.784], [1.743, 5.409, 5.71], [5.978, 4.854, 8.152], [5.179, 3.237, 10.969], [0.517, 6.892, 7.517], [3.656, 1.892, 9.202], [8.011, 4.515, 13.733], [0.481, 6.482, 5.943], [0.49, 7.967, 5.158], [2.345, 2.781, 5.225], [3.814, 0.568, 5.365], [6.4, 9.153, 9.977], [1.732, 8.342, 9.217], [2.181, 4.255, 11.405], [2.765, 4.144, 6.08], [6.256, 7.944, 6.585], [7.574, 4.236, 10.124], [10.04, 10.468, 11.047], [8.501, 5.274, 7.822], [4.871, 0.561, 11.312], [6.557, 0.323, 5.248], [7.849, 10.387, 6.178], [6.376, 0.066, 10.834], [1.942, 9.217, 11.639], [1.267, 0.123, 5.053], [1.206, 2.536, 9.588], [5.297, 0.058, 7.536], [2.272, 2.344, 8.396], [1.971, 1.234, 7.266], [5.749, 4.013, 6.762], [7.004, 6.656, 5.967], [0.372, 9.528, 12.06], [9.912, 2.416, 22.066], [4.585, 0.652, 18.619], [4.572, 4.149, 18.696], [0.631, 5.893, 18.286], [4.697, 7.585, 18.218], [3.514, 4.165, 22.493], [2.071, 7.664, 20.971], [4.662, 5.913, 22.059], [3.83, 0.695, 13.432], [10.186, 10.007, 16.504], [5.225, 7.512, 15.154], [9.91, 5.916, 22.075], [5.912, 5.914, 20.474], [5.954, 0.663, 22.44], [0.454, 2.377, 18.363], [1.581, 7.641, 18.885], [8.762, 7.667, 22.502], [7.559, 6.195, 17.133], [8.765, 0.672, 22.501], [7.196, 2.521, 16.906], [8.763, 4.164, 22.496], [4.66, 9.411, 22.065], [0.587, 9.449, 18.336], [0.661, 9.409, 20.49], [10.164, 5.374, 16.48], [8.571, 4.198, 17.119], [9.813, 0.666, 18.677], [0.705, 4.167, 22.439], [9.67, 7.69, 18.061], [2.654, 0.446, 15.017], [1.862, 4.22, 18.801], [3.189, 9.412, 20.677], [9.815, 4.177, 18.688], [8.93, 3.197, 13.793], [3.631, 7.784, 16.37], [8.441, 2.417, 20.677], [0.705, 0.666, 22.439], [7.327, 7.666, 20.968], [7.108, 4.202, 18.761], [3.513, 7.664, 22.492], [9.912, 9.415, 22.076], [5.77, 5.832, 18.322], [8.44, 9.418, 20.69], [3.186, 5.914, 20.676], [5.793, 2.387, 18.375], [0.668, 2.415, 20.484], [9.122, 5.72, 13.363], [4.741, 9.666, 16.56], [0.66, 5.919, 20.488], [3.192, 2.413, 20.683], [5.954, 4.171, 22.44], [3.221, 4.098, 17.231], [3.514, 0.662, 22.496], [5.751, 9.461, 18.33], [1.852, 0.664, 18.758], [7.443, 0.514, 15.198], [2.33, 7.849, 14.901], [7.328, 0.667, 20.973], [7.112, 7.722, 18.934], [8.439, 5.917, 20.686], [5.953, 7.66, 22.435], [8.533, 0.708, 16.957], [7.325, 4.167, 20.968], [3.18, 0.712, 17.054], [4.66, 2.414, 22.072], [1.986, 2.467, 16.947], [5.914, 2.42, 20.489], [2.187, 9.325, 17.018], [0.704, 7.666, 22.449], [5.914, 9.41, 20.482], [2.076, 4.164, 20.967], [2.077, 0.663, 20.969], [8.646, 8.975, 10.642], [5.404, 5.698, 14.517], [6.48, 9.175, 14.813], [2.247, 6.721, 11.463], [7.19, 4.636, 15.105], [4.863, 2.181, 13.896], [7.688, 7.891, 13.783], [9.664, 2.431, 16.754], [1.016, 6.331, 15.232], [6.202, 2.111, 15.246], [9.081, 1.266, 12.445], [10.545, 4.1, 13.256], [7.486, 8.974, 16.902], [7.116, 0.588, 18.631], [1.067, 9.436, 15.121], [4.539, 2.394, 16.716], [5.101, 9.816, 13.627], [1.461, 5.273, 13.647]]}, "run_times": ["melt and quench of 2 cells with the learned potential PET-MAD, 64 runs (162 atoms): 2,001 to 4,975 s each on 4 vCPUs (AMD EPYC, Intel Xeon).", "r²SCAN relaxation, 128 runs (162 atoms): 108 to 693 s each on 16 vCPUs (AMD EPYC, Intel Xeon).", "HSE06 single point, 4 runs (162 atoms): 415 to 692 s each on 16 vCPUs (AMD EPYC)."]}